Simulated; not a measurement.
{"material": "amorphous Al₃O₃N", "defect": "interstitial Ag", "method": "These results are calculated by density functional theory, in the hybrid HSE06 unless a key names another functional. The film is modelled by 6 periodic cells, with no surface, which were chosen from 12 for a low energy and a wide gap. First the learned potential PET-MAD-S 1.6 quenched them from the melt at about 60 K/ps, with springs to keep hot anions from pairing. r²SCAN then aged each by keeping whichever of over 100 local disturbances lowered it, and r²SCAN+rVV10 relaxed it to zero stress. Plain r²SCAN then relaxed its atoms once more. Each site is a random hollow of a cell. The film only relaxes about the defect, and isn't melted or annealed with it, so an impurity that was there during growth may be bonded otherwise. The search can move the defect by a bond or more, and to another place at each charge. Our plane-wave PAW DFT code relaxed each charge at fixed volume and spin, first in r²SCAN (500 eV) from distorted starts and from the neighbouring charges' structures, and then in HSE06 (450 eV) from the best of those, and at some sites also from the bond that two holes make in the cell with nothing added, at the k-point (¼, ¼, ¼), with Γ too for the band edges. Spin–orbit coupling and zero-point motion are left out. Charged cells have Kumagai and Oba's correction, and vertical levels that of Gake et al., both in our own code, with the film's dielectric constants from perturbation theory in r²SCAN, at Γ in one to three of its cells. A carrier that is trapped away from the defect gets a point charge of its own, even in a neutral cell. Where such a neutral has one pair and no spin, the defect's point charge is shifted by the dipole of the ions' moves. With a distant carrier the correction is rough, and can be off by more than the error stated below.", "known_error": "In our tests, mostly on vacancies, H and main-group guests in oxides and nitrides, a site's thermodynamic level in HSE06 moved by 0.05 eV in VASP at the same structures (root mean square), by 0.2 in a cell four times as large, and by 0.2 with 60% more starts, which moved a mean of six sites by 0.1. Most hardly moved, and a few by 1 eV or more. Those starts moved HSE06's vertical levels by 0.4 eV, and formation energies in both HSE06 and r²SCAN by 0.2, apart from two sites in Si₃N₄. Where we compared them, HSE06's gaps of such cells lay from about 1.5 eV under measured ones (SiO₂ and AlN) to about 1 over (Nb₂O₅), so whether a level near an edge is in a real film's gap isn't settled.", "check_against_measurements": "We found no measured level of an identified defect in an amorphous nitride. In HSE06, eleven vertical levels in amorphous oxides were 0.9 eV from measured absorption, photoemission and detrapping energies (root mean square), which misses our bar of 0.6, though an absorption also has the attraction that these leave out. The error in a change was 1.2 eV, against 2.1 for predicting none. HSE06's thermodynamic levels in two silicate glasses failed against redox potentials in melts: under 80% of pairs were in order, and changes were worse than predicting none. A melt compensates each charge and these cells don't, and the errors follow the defect's charge, by about 1 eV for each unit.", "definitions": "A level is the Fermi level at which two relaxed charges are equal in energy, whatever barrier lies between them. A vertical level keeps the atoms of its first charge, and has no attraction between electron and hole. Each method's edges are its own highest filled and lowest empty levels of the same cell with nothing added. They can be tail states, and they and the film's own traps can lie on the miscoordinated atoms that a fast quench leaves. U is the level at which a charge gains an electron less that at which it loses one. It is given only at sites where every carrier is on or beside the defect, and the spin on the Ag changes in both steps with no bond between anions made or broken, so its mean needn't be the difference of the mean levels. A carrier counts as spread if under about half of it lies in a sphere of 15 atoms' volume. So small a cell can't hold a shallow, hydrogen-like state. A state with no unpaired electron is spin-restricted. Each method has its own state of each charge, which is the lowest that it found before any correction, except that one with a spread carrier has to be 0.7 eV lower to count, and one with a carrier trapped elsewhere 0.5 eV. Charges that weren't tried can be lower, as the film itself can trap further carriers. A bond is any contact within 0.45 Å of the covalent radii's sum that no third atom bridges at over 80°. But two cations, or two anions, that have two N or O neighbours in common count as bonded only if they share a filled orbital near the gap. Formation energies have the Fermi level at the method's own valence edge, and exchange atoms with fcc Ag. They leave out what the glass itself gained, where undoing the defect shows a gain. If the Ag held all the change, its formal valence would be the charge. An atom's spin or share is that in its Voronoi cell. Where a state lists contacts between the film's cations, two that have an N or O neighbour in common appear only if they share a filled orbital near the gap. A real bond can be missing from that list.", "charges_tried": ["+3", "+2", "+1", "0", "−1"], "site": "4 of 6", "place_angstrom": [9.88, 0.77, 5.83], "the_host_cells_atoms_by_number_of_bonds_in_r2scan": {"Al": {"4": 29, "5": 16, "6": 3}, "N": {"4": 16}, "O": {"2": 1, "3": 42, "4": 5}}, "structure_before_relaxing_made_from_the_r2scan_host": {"lattice_angstrom": [[10.867, 0.032, 0.323], [0.03, 10.801, -0.168], [0.323, -0.176, 10.201]], "positions_angstrom": {"Al1": [8.42, 8.91, 3.01], "Al2": [0.63, 2.0, 0.18], "Al3": [10.52, 3.15, 3.04], "Al4": [3.74, 2.81, 6.39], "Al5": [0.48, 2.15, 5.44], "Al6": [8.41, 2.18, 0.56], "Al7": [3.02, 9.29, 7.43], "Al8": [0.79, 8.42, 1.9], "Al9": [9.64, 0.37, 3.91], "Al10": [4.62, 0.62, 4.37], "Al11": [5.89, 6.24, 8.7], "Al12": [7.12, 0.66, 9.19], "Al13": [9.98, 8.2, 4.77], "Al14": [3.56, 6.54, 3.0], "Al15": [8.2, 8.59, 8.22], "Al16": [5.69, 3.24, 8.76], "Al17": [5.46, 9.63, 2.67], "Al18": [10.38, 7.27, 10.14], "Al19": [1.35, 10.23, -0.14], "Al20": [2.68, 3.59, 2.05], "Al21": [4.5, 5.79, 6.05], "Al22": [10.77, 0.24, 8.13], "Al23": [1.92, 7.55, 5.52], "Al24": [1.2, 6.35, 7.61], "Al25": [5.73, 9.75, 7.4], "Al26": [9.29, 10.25, 0.43], "Al27": [5.04, 4.09, 3.75], "Al28": [6.62, 2.37, 5.86], "Al29": [2.7, 4.02, 9.02], "Al30": [7.94, 3.29, 3.18], "Al31": [1.66, 10.26, 5.07], "Al32": [8.18, 10.51, 6.19], "Al33": [10.55, 4.17, 10.3], "Al34": [7.48, 7.21, 5.86], "Al35": [1.64, 0.78, 2.92], "Al36": [6.42, 7.04, 2.78], "Al37": [2.02, 4.36, 4.89], "Al38": [6.06, 8.9, 0.35], "Al39": [4.64, 8.32, 5.11], "Al40": [8.88, 5.59, 8.17], "Al41": [1.63, 6.01, 0.58], "Al42": [3.98, 1.18, 9.07], "Al43": [7.18, 4.75, 0.64], "Al44": [5.55, 2.03, 1.54], "Al45": [8.78, 2.62, 7.37], "Al46": [3.51, 8.38, 0.39], "Al47": [9.34, 6.14, 2.41], "Al48": [10.34, 5.14, 5.7], "N49": [0.23, 3.69, 4.44], "N50": [5.63, 1.62, 9.89], "N51": [10.05, 7.76, 2.96], "N52": [3.91, 2.9, 8.22], "N53": [7.1, 3.12, 1.54], "N54": [10.97, 0.22, 9.98], "N55": [10.61, 5.93, 0.98], "N56": [6.92, 8.76, 1.93], "N57": [2.43, 7.35, 1.59], "N58": [1.17, 5.76, 5.88], "N59": [7.54, 6.77, 7.94], "N60": [4.01, 4.24, 5.27], "N61": [8.91, 9.77, 4.66], "N62": [9.94, 2.92, 1.15], "N63": [0.44, 0.64, 4.34], "N64": [1.34, 2.36, 2.03], "O65": [7.81, 0.49, 0.48], "O66": [2.09, 2.67, 5.9], "O67": [2.11, 5.72, 8.95], "O68": [8.9, 4.61, 9.66], "O69": [4.2, 10.71, 7.72], "O70": [7.63, 6.11, 1.67], "O71": [6.78, 3.27, 7.34], "O72": [4.57, 9.62, 1.08], "O73": [3.02, 9.17, 5.45], "O74": [9.3, 10.03, 7.61], "O75": [10.4, 6.51, 8.54], "O76": [9.11, 2.01, 3.49], "O77": [2.49, 4.97, 3.18], "O78": [5.52, 0.72, 2.81], "O79": [7.65, 7.43, 4.01], "O80": [5.82, 6.76, 5.47], "O81": [5.45, 9.88, 4.54], "O82": [2.95, 9.04, 9.32], "O83": [6.18, 4.7, 9.68], "O84": [9.08, 8.48, 9.84], "O85": [1.08, 3.29, 9.18], "O86": [6.74, 9.51, 9.01], "O87": [9.31, 4.34, 6.97], "O88": [0.32, 8.61, 0.16], "O89": [7.3, 8.9, 6.58], "O90": [1.45, 10.5, 6.86], "O91": [1.86, 7.89, 7.26], "O92": [5.19, 5.62, 2.85], "O93": [9.16, 4.6, 3.26], "O94": [9.42, 10.27, 2.18], "O95": [5.35, 7.35, 9.99], "O96": [3.42, 6.83, 4.88], "O97": [2.98, 11.21, 3.88], "O98": [8.21, 1.59, 5.94], "O99": [1.47, 10.12, 1.73], "O100": [6.74, 0.4, 7.42], "O101": [2.67, 4.52, 0.56], "O102": [4.75, 7.98, 3.2], "O103": [4.67, 8.42, 7.0], "O104": [4.6, 5.6, 7.75], "O105": [4.98, 1.72, 5.66], "O106": [6.62, 3.4, 4.35], "O107": [4.33, 3.03, 2.46], "O108": [2.53, 0.9, 10.01], "O109": [0.8, 8.6, 4.63], "O110": [8.37, 2.02, 8.99], "O111": [9.38, 6.77, 5.74], "O112": [10.42, 1.8, 7.26], "Ag113": [9.88, 0.77, 5.83]}}, "gap_in_hse06_ev": 4.61, "gap_in_r2scan_ev": 3.72, "levels": [{"charges": "+3/+2", "above_valence_edge_in_hse06_ev": null, "below_conduction_edge_in_hse06_ev": null, "above_valence_edge_in_r2scan_ev": -0.67, "notes_on_hse06": ["Here there is no value, as our model of point charges can't reliably place the carriers of charge +3."]}, {"charges": "+2/+1", "above_valence_edge_in_hse06_ev": 0.22, "below_conduction_edge_in_hse06_ev": 4.39, "above_valence_edge_in_r2scan_ev": -0.34}, {"charges": "+1/0", "above_valence_edge_in_hse06_ev": 3.28, "below_conduction_edge_in_hse06_ev": 1.32, "above_valence_edge_in_r2scan_ev": 2.54}, {"charges": "0/−1", "above_valence_edge_in_hse06_ev": 3.14, "below_conduction_edge_in_hse06_ev": 1.46, "above_valence_edge_in_r2scan_ev": 2.5}, {"charges": "+3/+1", "above_valence_edge_in_hse06_ev": null, "below_conduction_edge_in_hse06_ev": null, "above_valence_edge_in_r2scan_ev": -0.51, "notes_on_hse06": ["Here there is no value, as our model of point charges can't reliably place the carriers of charge +3."]}, {"charges": "+1/−1", "above_valence_edge_in_hse06_ev": 3.21, "below_conduction_edge_in_hse06_ev": 1.39, "above_valence_edge_in_r2scan_ev": 2.52}], "vertical_levels": [{"from_charge": "+2", "to_charge": "+1", "above_valence_edge_in_hse06_ev": 1.57, "below_conduction_edge_in_hse06_ev": 3.03}, {"from_charge": "+1", "to_charge": "0", "above_valence_edge_in_hse06_ev": 4.41, "below_conduction_edge_in_hse06_ev": 0.2}, {"from_charge": "0", "to_charge": "+1", "above_valence_edge_in_hse06_ev": 2.05, "below_conduction_edge_in_hse06_ev": 2.56}, {"from_charge": "0", "to_charge": "−1", "above_valence_edge_in_hse06_ev": 4.46, "below_conduction_edge_in_hse06_ev": 0.14}, {"from_charge": "−1", "to_charge": "0", "above_valence_edge_in_hse06_ev": 1.86, "below_conduction_edge_in_hse06_ev": 2.74}], "u_by_charge_in_hse06_ev": {"+1": 3.06, "0": -0.14}, "gained_by_the_glass_itself_in_r2scan_ev": 0.02, "states_in_hse06": [{"charge": "+3", "unpaired_electrons": 0, "carriers": "some trapped elsewhere in the film", "lowest_of_the_charges_tried_at_fermi_levels": "unknown, as one charge has no reliable energy", "formation_energy_in_r2scan_ev": 1.87, "bonds_of_the_added_Ag": "O at 2.17, O at 2.25, O at 2.46, Al at 2.71, Al at 2.84 Å", "new_bonds_between_anions": ["N49–O93 at 1.53 Å"], "trapped_pairs": [{"what": "two holes, in a new bond", "mainly_on": [{"atom": "N49", "from_the_added_atom_angstrom": 5.4, "bonds": "O at 1.53, Al at 1.89, Al at 1.92 Å"}, {"atom": "O93", "from_the_added_atom_angstrom": 5.8, "bonds": "N at 1.53, Al at 1.83, Al at 1.84 Å"}]}], "other_minima": [{"uncorrected_energy_over_this_in_hse06_ev": 0.21, "unpaired_electrons": 0}, {"uncorrected_energy_over_this_in_hse06_ev": 0.38, "unpaired_electrons": 2}, {"uncorrected_energy_over_this_in_hse06_ev": 0.51, "unpaired_electrons": 0, "carriers": "on or beside the defect"}], "unpaired_electrons_tried_in_either_method": [0, 2], "starts": {"HSE06": 4, "r²SCAN": 27}, "largest_force_ev_per_angstrom": 0.035, "relaxed_positions_of_atoms_that_moved_over_0.15_angstrom": {"Al3": [10.57, 3.04, 2.85], "Al5": [0.71, 1.7, 5.77], "Al7": [3.22, 9.08, 7.53], "Al21": [4.65, 5.8, 6.11], "Al22": [10.62, 0.53, 8.21], "Al28": [6.53, 2.26, 5.94], "Al37": [2.32, 4.59, 4.95], "Al45": [8.68, 2.75, 7.32], "Al47": [9.46, 6.1, 2.51], "Al48": [10.25, 5.36, 5.62], "N49": [-0.55, 4.6, 3.56], "O66": [1.99, 2.9, 5.66], "O73": [2.99, 9.15, 5.6], "O74": [9.21, 10.27, 7.65], "O87": [9.26, 4.46, 6.85], "O90": [1.22, 10.99, 6.58], "O93": [8.83, 4.72, 3.55], "O106": [6.55, 3.25, 4.38], "O111": [9.41, 6.97, 5.79], "O112": [10.36, 2.05, 7.31], "Ag113": [10.6, -2.15, 7.59]}}, {"charge": "+2", "unpaired_electrons": 1, "carriers": "on or beside the defect", "lowest_of_the_charges_tried_at_fermi_levels": "unknown, as one charge has no reliable energy", "formation_energy_in_r2scan_ev": 1.2, "correction_included_in_hse06_ev": 1.38, "bonds_of_the_added_Ag": "N at 2.14, O at 2.21, N at 2.28, O at 2.36, O at 2.41 Å", "atoms_with_most_spin": [{"atom": "N61", "spin": 0.33, "from_the_added_atom_angstrom": 2.1, "bonds": "Al at 1.89, Al at 1.94, Al at 2.07, Ag at 2.14, Al at 2.18 Å"}, {"atom": "Ag113", "spin": 0.26}, {"atom": "N63", "spin": 0.23, "from_the_added_atom_angstrom": 2.3, "bonds": "Al at 1.91, Al at 1.92, Al at 1.93, Al at 2.03, Ag at 2.28 Å"}], "unpaired_electrons_tried_in_either_method": [1], "starts": {"HSE06": 1, "r²SCAN": 27}, "largest_force_ev_per_angstrom": 0.016, "relaxed_positions_of_atoms_that_moved_over_0.15_angstrom": {"Al1": [8.37, 8.92, 2.86], "Al8": [0.79, 8.37, 2.05], "Al10": [4.79, 0.81, 4.22], "Al13": [9.77, 7.84, 4.5], "Al22": [10.75, 0.39, 8.31], "Al23": [1.83, 7.56, 5.39], "Al31": [2.19, 11.0, 5.33], "Al37": [2.02, 4.63, 4.75], "Al39": [4.41, 8.56, 4.99], "Al47": [9.35, 6.03, 2.29], "N49": [0.39, 3.66, 4.52], "N51": [9.84, 7.74, 2.68], "N60": [3.83, 4.23, 5.25], "N61": [9.05, 9.76, 4.75], "O66": [2.22, 1.93, 6.04], "O70": [7.59, 6.01, 1.8], "O73": [2.81, 9.33, 5.32], "O78": [5.64, 0.73, 2.68], "O79": [7.65, 7.66, 4.11], "O80": [6.0, 6.32, 5.37], "O81": [5.39, 10.0, 4.47], "O90": [1.44, 10.54, 7.04], "O91": [1.8, 7.95, 7.13], "O93": [9.29, 4.6, 3.33], "O97": [3.13, 11.43, 3.79], "O103": [4.63, 8.45, 6.79], "O109": [0.74, 8.04, 4.08], "O111": [9.3, 6.6, 5.68], "Ag113": [10.79, -1.06, 6.12]}}, {"charge": "+1", "unpaired_electrons": 0, "carriers": "on or beside the defect", "lowest_of_the_charges_tried_at_fermi_levels": "unknown, as one charge has no reliable energy", "formation_energy_in_r2scan_ev": 0.86, "correction_included_in_hse06_ev": 0.48, "bonds_of_the_added_Ag": "O at 2.19, O at 2.31, O at 2.49, O at 2.55, Al at 2.67 Å", "other_minima": [{"uncorrected_energy_over_this_in_hse06_ev": 0.18, "unpaired_electrons": 0}], "unpaired_electrons_tried_in_either_method": [0, 2], "starts": {"HSE06": 2, "r²SCAN": 18}, "largest_force_ev_per_angstrom": 0.014, "relaxed_positions_of_atoms_that_moved_over_0.15_angstrom": {"Al8": [0.79, 8.41, 2.06], "Al10": [4.73, 0.8, 4.23], "Al13": [9.94, 8.08, 4.57], "Al22": [10.74, 0.4, 8.24], "Al23": [1.89, 7.59, 5.37], "Al31": [1.98, 10.89, 5.29], "Al37": [2.02, 4.63, 4.74], "Al39": [4.42, 8.57, 4.97], "N49": [0.4, 3.67, 4.5], "N51": [9.82, 7.77, 2.76], "N60": [3.8, 4.21, 5.27], "O66": [2.2, 1.85, 6.04], "O73": [2.82, 9.31, 5.37], "O74": [9.22, 10.19, 7.69], "O77": [2.48, 5.08, 3.07], "O79": [7.47, 7.61, 4.09], "O80": [6.08, 6.08, 5.51], "O81": [5.39, 10.0, 4.46], "O90": [1.37, 10.44, 7.02], "O93": [9.27, 4.61, 3.38], "O97": [3.1, 11.35, 3.78], "O103": [4.66, 8.44, 6.77], "O109": [0.86, 8.15, 4.05], "Ag113": [10.54, -2.24, 7.28]}}, {"charge": "0", "unpaired_electrons": 1, "carriers": "on or beside the defect", "lowest_of_the_charges_tried_at_fermi_levels": "unknown, as one charge has no reliable energy", "formation_energy_in_r2scan_ev": 3.4, "bonds_of_the_added_Ag": "O at 2.28, O at 2.44, O at 2.48, Al at 2.58, Al at 2.71, Al at 2.73 Å", "atoms_with_most_spin": [{"atom": "Ag113", "spin": 0.33}, {"atom": "Al13", "spin": 0.11, "from_the_added_atom_angstrom": 2.6, "bonds": "O at 1.85, O at 1.88, N at 1.88, N at 1.98, Ag at 2.58 Å"}], "other_minima": [{"uncorrected_energy_over_this_in_hse06_ev": 0.16, "unpaired_electrons": 1}], "unpaired_electrons_tried_in_either_method": [1], "starts": {"HSE06": 2, "r²SCAN": 19}, "largest_force_ev_per_angstrom": 0.024, "relaxed_positions_of_atoms_that_moved_over_0.15_angstrom": {"Al8": [0.78, 8.39, 2.07], "Al10": [4.71, 0.81, 4.21], "Al13": [9.99, 8.09, 4.66], "Al22": [10.73, 0.42, 8.25], "Al23": [1.83, 7.61, 5.38], "Al31": [1.97, 10.9, 5.3], "Al37": [1.98, 4.64, 4.74], "Al39": [4.38, 8.59, 4.95], "N51": [9.8, 7.77, 2.82], "N60": [3.77, 4.22, 5.27], "O66": [2.17, 1.88, 6.03], "O73": [2.79, 9.33, 5.39], "O74": [9.15, 10.3, 7.75], "O77": [2.44, 5.08, 3.06], "O78": [5.57, 0.76, 2.67], "O79": [7.36, 7.65, 4.09], "O80": [6.06, 6.02, 5.5], "O81": [5.36, 10.02, 4.44], "O90": [1.39, 10.47, 7.05], "O91": [2.0, 7.82, 7.18], "O97": [3.07, 11.37, 3.78], "O102": [4.63, 8.09, 3.18], "O103": [4.68, 8.44, 6.73], "O109": [0.94, 8.1, 3.94], "O111": [9.24, 6.6, 5.5], "Ag113": [10.58, -2.13, 7.27]}}, {"charge": "−1", "unpaired_electrons": 0, "carriers": "on or beside the defect", "lowest_of_the_charges_tried_at_fermi_levels": "unknown, as one charge has no reliable energy", "formation_energy_in_r2scan_ev": 5.9, "correction_included_in_hse06_ev": -0.1, "bonds_of_the_added_Ag": "O at 2.29, O at 2.31, Al at 2.33, Al at 2.50, O at 2.54 Å", "other_minima": [{"uncorrected_energy_over_this_in_hse06_ev": 0.15, "unpaired_electrons": 0}], "unpaired_electrons_tried_in_either_method": [0], "starts": {"HSE06": 2, "r²SCAN": 18}, "largest_force_ev_per_angstrom": 0.017, "relaxed_positions_of_atoms_that_moved_over_0.15_angstrom": {"Al8": [0.9, 8.32, 2.04], "Al10": [4.72, 0.8, 4.23], "Al13": [9.74, 8.04, 4.83], "Al14": [3.25, 6.8, 2.96], "Al22": [10.73, 0.42, 8.29], "Al23": [1.77, 7.6, 5.31], "Al27": [5.02, 4.28, 3.83], "Al31": [1.97, 10.91, 5.31], "Al34": [7.34, 7.01, 5.88], "Al37": [1.96, 4.64, 4.71], "Al39": [4.36, 8.57, 4.98], "Al41": [1.65, 5.97, 0.43], "Al46": [3.52, 8.37, 0.23], "N57": [2.49, 7.31, 1.25], "N58": [1.03, 5.81, 5.78], "N60": [3.74, 4.21, 5.26], "N61": [8.78, 9.84, 4.64], "O66": [2.16, 1.87, 6.03], "O67": [2.01, 5.57, 8.82], "O73": [2.82, 9.37, 5.44], "O74": [9.19, 10.23, 7.73], "O77": [2.41, 5.08, 3.04], "O79": [7.37, 7.6, 4.13], "O80": [6.04, 5.92, 5.51], "O81": [5.36, 10.01, 4.46], "O90": [1.41, 10.51, 7.11], "O91": [2.06, 7.77, 7.18], "O92": [5.07, 5.75, 2.85], "O96": [3.5, 6.9, 5.04], "O97": [3.07, 11.39, 3.79], "O102": [4.57, 8.12, 3.2], "O103": [4.72, 8.44, 6.76], "O109": [1.73, 7.76, 3.55], "O111": [9.1, 6.47, 5.59], "Ag113": [10.76, -1.87, 6.88]}}]}